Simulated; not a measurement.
{"formula": "ZrSnTe", "space_group": "P4/nmm", "property": "dilute substitutional solute", "of": {"solute": "Ru"}, "method": {"name": "r²SCAN supercell, relaxed in a fixed cell and corrected for its strain", "program": "dft", "known_error": "In pure non-magnetic metals, plain r²SCAN missed 22 measured heats of solution by 0.13 eV on average and up to 0.5, 32 changes of volume by 0.6 Å³ and up to 3.8, with transition metals' the worst, and 18 bindings with a vacancy by 0.07 eV and up to 0.2, and all three heats at saturation were 0.3 to 0.7 eV too high; no compound was checked."}, "notes": ["One atom of Ru took the place of one of Sn or Zr or Te in a supercell of 48 atoms that repeats every 11.6 Å, and the atoms were relaxed in the fixed cell. Each of three unlike sites was calculated.", "The values leave out spin–orbit coupling."], "structure": {"origin_choice": 2, "cell": {"a": 4.095, "c": 8.785}, "sites": [["Zr", "2c", 0.25, 0.25, 0.2635], ["Sn", "2a", 0.75, 0.25, 0], ["Te", "2c", 0.25, 0.25, 0.6198]], "relaxed_in": "r²SCAN", "starting_structure": "a calculated one from the Materials Project"}, "values": {"replaces": "Sn", "heat_of_solution_from_its_element_eV": 0.52, "chemical_potential_of_the_replaced_atom_for_that_heat_from_its_element_eV": -0.2, "heat_of_solution_at_saturation_eV": 1.21, "change_of_volume_Å3_per_solute_atom": -12.5}, "ground_state": {"method": "r²SCAN", "program": "dft", "energy_above_hull_meV_per_atom": 0, "magnetic_order": "none"}, "notes_on_the_results": {"notes": ["Its heat of solution on Sn is 0.52 eV, counted from hcp Ru (space group P6_3/mmc). That is for the growth of the host that favours the solute most, with a chemical potential, counted from the element at 0 K, of −0.20 eV for Sn, in equilibrium with solid Zr₅Sn₄ from the Materials Project and solid Zr₃Te₄ (structure by analogy). The heat would be 1.83 eV on Zr and 2.22 eV on Te, in the growth that favours each. So those differences needn't be site preferences. The Ru prefers the site of Sn to that of Te by 1.71 eV where the host is grown poorest in Sn, the site of Sn to that of Zr by 1.11 eV where it is poorest in Zr, and the site of Sn to that of Te by 1.61 eV where it is poorest in Te. At saturation the heat on Sn is 1.21 eV, with chemical potentials, counted from the elements at 0 K, of −0.66 eV for Ru and −0.16 eV for Sn, in equilibrium with solid Ru₂ZrSn from the Materials Project, solid Zr₃Te₄ (structure by analogy) and solid Zr₅Te₈ (structure by analogy). That heat depends on how stable solid Zr₃Te₄ and solid Zr₅Te₈ really are, for which only a predicted structure was used. The higher the heat at saturation, the less dissolves.", "With the Ru on Sn, relaxing moves the nearest atoms: 4 Sn by 0.12 Å inwards; 4 Zr by 0.10 Å inwards. The Ru stays on the site, and as nearest neighbours has 4 Sn at 2.77 Å and 4 Zr at 2.99 Å. By the cell's stress and the host's bulk modulus, each atom of Ru would shrink the crystal by 12.5 Å³, or 51% of a mean atom's volume. For the fixed cell's strain, 0.02 eV has been taken off its energy there. The Ru has next to no moment.", "On Zr the Ru would change the volume by −0.4 Å³, ends 1.02 Å off the site, and has 3 Sn at 2.55 to 2.84 Å and 2 Te at 2.67 Å. On Te it would change the volume by −5.0 Å³, and has 5 Zr at 2.40 to 2.99 Å and 4 Te at 3.31 to 3.50 Å.", "No site between the atoms was calculated. Each cell was relaxed again after the Ru had been pushed 0.3 Å off its place, so that no symmetry could hold it. That lowered the cell's energy by 0.24 eV for the lone Ru on Zr and 0.02 eV for the lone Ru on Te, and the results above are for those forms. A lower form may still have been missed. Zero-point motion and the entropy of vibrations are left out."]}, "run_times": {"this_property": ["Choice of a supercell: 4 s on 16 vCPUs (AMD EPYC).", "r²SCAN single point, 3 runs (6 atoms, 1,000 k-points): 17 to 19 s each on 4 vCPUs (AMD EPYC), summing to 54 s.", "r²SCAN single point, 10 runs (48 atoms): from 47 s (16 k-points, spin-polarised) to 3.8 min (5×5×5 k-mesh) on 16 vCPUs (AMD EPYC), summing to 15 min.", "r²SCAN relaxation in a fixed cell, 11 runs (48 atoms, 16 k-points): from 23 s (4 steps) to 2.0 min (9 steps) on 16 vCPUs (AMD EPYC), summing to 9.5 min.", "Together these used 6.7 vCPU-hours.", "Its runs, timed or not, include those on the perfect crystal, but not any shared ones behind its elements' energies and its competing phases."]}}